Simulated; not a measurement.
{"what": "The passage of one Ag atom through graphene with a divacancy whose 4 rim atoms are replaced by N and O in turn.", "series": ["Metals through graphene with a divacancy whose 4 rim atoms are replaced by N and O in turn (the metal changes)", "Ag through openings in graphene (the opening changes)"], "method": "Plane-wave PAW DFT in our DFT code, with a smooth cutoff about 540 eV, Gaussian smearing of 0.05 eV, a dipole correction and a search for lower electronic states at each minimum and top. Structures, and every value that names no other method, are from r²SCAN+rVV10 on a shifted 2×2 k-mesh, at its own lattice constant. The values of HSE06+rVV10, rev-vdW-DF2, RPBE are single points at those structures, and not their own minima or saddles. HSE06's rVV10 has our DFT code's own fitted damping. RPBE has no dispersion. Each value under energies includes the change that r²SCAN+rVV10 gave on a shifted 4×4 k-mesh. The periodic cell is neutral, with one guest, and the sheet free-standing, with no substrate, metal film or field. Energies are static, with no zero-point or thermal terms, and with collinear spin and no spin–orbit coupling.", "search": "The learned potential PET-MAD-S 1.6 proposed the structures: it dropped the atom on up to ten spots of each face (or of one, where they're alike) and put it at 16 random places in the sheet, all within 2.5 Å of the defect's middle, and relaxed 9 ways through, of which 1 had its minima relaxed in DFT. The minima and tops given here were then relaxed in r²SCAN+rVV10, with every atom free and the cell fixed, the tops by a climbing elastic band. The atom was also dropped into the widest channel in r²SCAN+rVV10 itself. The path is the lowest over all those hops, which may be joined through copies by symmetry. Hops that looked far lower than the highest weren't climbed. No path was tried on which the atom stays behind in place of one of the sheet's, so a lower route may exist.", "lab_check": "The barriers are unchecked, as we found no measured one for a metal's passage through a known opening. Against related measurements, mostly on supported sheets or bulk crystals, r²SCAN+rVV10 missed two of our marks. Taking a top under the free atom's energy plus 0.3 eV as passable, it gave 4 of 5 reported outcomes (3 of them inferred with DFT's help), but not the only one that was blocked, Au at bilayer silica. For K on graphene it gave a binding 46% (0.46 eV) stronger, and a height just over 7% lower, than those on graphite, against marks of 25% and 7%. It met our marks on 6 bond lengths in graphene's holes (1.2% off on average; 4 are EXAFS fits of N-doped carbon powders) and on adatoms' sites and magnetism (5 of 6 right, but not Co's site).", "known_errors": "The search can miss a lower path or minimum. A second one, with other random starts and twice the effort, moved 5 of 58 random cases' barriers by over 0.1 eV: one down by 0.4 eV (53%), and four up by 8 to 14%. Another learned potential led DFT to a barrier over 0.1 eV lower in 2 of 27 (by 4 to 5%), and to such a deeper minimum in 1 of 28 (by 7% of its binding). Cells about twice as large moved 10 barriers by 0.05 eV on average (1.5% of their mean, but 45% of the smallest), and their binding energies by up to 7%, though the cases that depend most on the k-mesh weren't among them. In 4 cases VASP, on the same structures, differed by up to 0.02 eV in the barrier (at most 8%) and up to 0.13 eV in the binding energy (29% of that one).", "definitions": "A minimum counts if the guest has pulled none of the sheet's atoms from its place and lies within 3.3 Å of the defect's axis, or else only where no other was found. A landing is the lowest such one that an atom dropped from that side relaxed into, which can lie within the sheet, or at which the proposed paths stopped at over 0.5 Å from the middle on that side, if the way from there has the same top. A barrier is the path's top over that landing, so it leaves out the energy to get away again afterwards. The binding energy is the free atom's and the empty sheet's, less that of the deepest minimum that counts, which needn't lie on the path. A height is over the sheet's middle plane, as that lies about the atom. The solid metal is fcc Ag.", "empty_sheet": {"cell": "C66O2N2", "unstrained_lattice_constant_A": 2.455, "faces_are_alike": true, "widest_straight_channel_radius_to_the_nuclei_A": 1.89, "buckling_A": 0.01, "cell_moment_muB": {"r²SCAN+rVV10": 0.0, "HSE06+rVV10": 0.0, "rev-vdW-DF2": 0.0, "RPBE": 0.0}, "work_function_of_the_upper_face_eV": 4.34, "about": "This is the lowest form that was found from starts near the plain cut. One whose atoms have hopped to other sites could be lower.", "largest_move_as_the_opening_relaxed_A": 0.11}, "free_atom_moment_muB": {"r²SCAN+rVV10": 1.0, "HSE06+rVV10": 1.0, "rev-vdW-DF2": 1.0, "RPBE": 1.0}, "energies": {"barrier_from_above_eV": {"r²SCAN+rVV10": 1.31, "HSE06+rVV10": 1.4, "rev-vdW-DF2": 1.24, "RPBE": 1.49}, "binding_energy_eV": {"r²SCAN+rVV10": 1.4, "HSE06+rVV10": 1.24, "rev-vdW-DF2": 1.03, "RPBE": 0.23}, "top_over_the_free_atom_eV": {"r²SCAN+rVV10": -0.09, "HSE06+rVV10": 0.16, "rev-vdW-DF2": 0.22, "RPBE": 1.26}, "deepest_minimum_over_the_solid_metal_eV": {"r²SCAN+rVV10": 1.76}, "top_over_the_solid_metal_eV": {"r²SCAN+rVV10": 3.08}, "deepest_minimum_over_an_adatom_on_the_perfect_sheet_eV": {"r²SCAN+rVV10": -1.12, "HSE06+rVV10": -1.06, "rev-vdW-DF2": -0.86, "RPBE": -0.47}, "top_over_an_adatom_on_the_perfect_sheet_eV": {"r²SCAN+rVV10": 0.19, "HSE06+rVV10": 0.34, "rev-vdW-DF2": 0.38, "RPBE": 1.02}}, "agreement": {"barrier_from_above": "The 4 functionals span 0.25 eV (19% of r²SCAN+rVV10's value), and agree on the sign.", "binding_energy": "The 4 functionals span 1.17 eV (84% of r²SCAN+rVV10's value), and agree on the sign.", "top_over_the_free_atom": "The 4 functionals span 1.35 eV, and differ in sign."}, "rates": {"about": "log₁₀ of the passages a second of an atom at the upper landing, by Arrhenius's law with an assumed, and not calculated, attempt frequency of 10¹³ per second. It leaves out getting away on the far side, and the atom's leaving by easier ways.", "at_100_C": {"r²SCAN+rVV10": -4.7, "HSE06+rVV10": -5.9, "rev-vdW-DF2": -3.7, "RPBE": -7.1, "spread_in_decades": 3.4}, "at_400_C": {"r²SCAN+rVV10": 3.2, "HSE06+rVV10": 2.5, "rev-vdW-DF2": 3.7, "RPBE": 1.8, "spread_in_decades": 1.9}}, "landing_from_above": {"height_A": 1.4, "nearest_neighbours_A": {"N": [2.27, 2.27], "O": [2.43, 2.43]}, "guest_hirshfeld_moment_muB": 0.0, "guest_bader_charge_e": 0.67, "largest_move_of_a_sheet_atom_A": 0.22, "cell_moment_muB": {"r²SCAN+rVV10": 0.0, "HSE06+rVV10": 0.0, "rev-vdW-DF2": 0.0, "RPBE": 0.0}, "work_function_of_the_upper_face_eV": 3.54}, "top_of_the_path": {"height_A": -0.0, "nearest_neighbours_A": {"N": [2.0, 2.0], "O": [2.25, 2.25]}, "guest_hirshfeld_moment_muB": 0.0, "guest_bader_charge_e": 0.63, "largest_move_of_a_sheet_atom_A": 0.84, "cell_moment_muB": {"r²SCAN+rVV10": 0.0, "HSE06+rVV10": 0.0, "rev-vdW-DF2": 0.0, "RPBE": 0.0}, "work_function_of_the_upper_face_eV": 3.89, "energy_of_bending_the_sheet_alone_eV": 1.42}, "path": {"about": "From above to below, in r²SCAN+rVV10, without the finer mesh. Energies count from the landing from above, and the images' include the smearing's entropy.", "steps": [{"minimum_eV": 0.0, "height_A": 1.4, "nearest_neighbours_A": {"N": [2.27, 2.27], "O": [2.43, 2.43]}}, {"hop": "climbed", "top_eV": 1.32, "images_height_A": [1.4, 1.31, -0.0, -1.04, -1.36, -1.4], "images_eV": [0.0, 0.2, 1.32, 0.49, 0.1, 0.0], "images_cell_moment_muB": [0, 0, 0, 0, 0, 0]}, {"minimum_eV": 0.0, "height_A": -1.4, "nearest_neighbours_A": {"N": [2.27, 2.27], "O": [2.43, 2.43]}}], "crosses_this_far_from_the_axis_A": 0.0}, "structures": {"about": "Cartesian positions in Å, from r²SCAN+rVV10, of the guest and of 24 of the sheet's atoms about its way.", "cell": [[14.728, 0.0, 0.0], [-7.364, 12.755, 0.0], [0.0, 0.0, 14.0]], "empty": ["C -1.78 2.49 0.00", "O -0.57 1.84 0.00", "C -1.82 3.90 0.00", "C 1.82 -3.90 0.00", "O 0.57 -1.84 0.00", "C 1.78 -2.49 0.00", "N 1.84 0.41 0.00", "C 2.99 -0.27 0.00", "C 0.62 2.51 0.00", "C 1.84 1.75 0.00", "C 0.63 3.90 0.00", "C 2.97 -1.73 0.00", "C 4.28 0.38 0.00", "C 3.06 2.50 0.00", "C 4.29 1.79 0.00", "C -4.28 -0.38 0.00", "C -4.29 -1.79 0.00", "C -3.06 -2.50 0.00", "C -2.99 0.27 0.00", "N -1.84 -0.41 0.00", "C -2.97 1.73 0.00", "C -0.63 -3.90 0.00", "C -1.84 -1.75 0.00", "C -0.62 -2.51 0.00"], "landing_from_above": ["Ag 0.00 0.00 1.47", "C -1.79 2.51 0.04", "O -0.57 1.86 0.01", "C -1.82 3.91 0.00", "C 1.82 -3.91 0.00", "O 0.57 -1.86 0.01", "C 1.79 -2.51 0.04", "N 1.84 0.43 0.21", "C 3.00 -0.28 0.13", "C 0.64 2.54 0.00", "C 1.85 1.78 0.06", "C 0.63 3.92 -0.05", "C 2.98 -1.73 0.09", "C 4.27 0.37 0.05", "C 3.07 2.51 -0.01", "C 4.29 1.79 0.01", "C -4.27 -0.37 0.05", "C -4.29 -1.79 0.01", "C -3.07 -2.51 -0.01", "C -3.00 0.28 0.13", "N -1.84 -0.43 0.21", "C -2.98 1.73 0.09", "C -0.63 -3.92 -0.06", "C -1.85 -1.78 0.06", "C -0.64 -2.54 -0.01"], "top_of_the_path": ["Ag 0.00 0.00 0.00", "C -1.80 2.54 0.37", "O -0.60 2.00 0.82", "C -1.83 3.93 0.28", "C 1.83 -3.93 -0.28", "O 0.60 -2.00 -0.82", "C 1.80 -2.54 -0.37", "N 1.91 0.45 0.34", "C 3.02 -0.28 0.10", "C 0.65 2.58 0.57", "C 1.87 1.82 0.44", "C 0.64 3.96 0.41", "C 2.96 -1.73 -0.13", "C 4.28 0.38 0.11", "C 3.09 2.53 0.30", "C 4.30 1.79 0.18", "C -4.28 -0.38 -0.11", "C -4.30 -1.79 -0.18", "C -3.09 -2.53 -0.29", "C -3.02 0.28 -0.10", "N -1.91 -0.45 -0.34", "C -2.96 1.73 0.13", "C -0.64 -3.96 -0.40", "C -1.87 -1.82 -0.43", "C -0.65 -2.58 -0.56"]}, "run_times": ["relaxation with r²SCAN+rVV10 in our DFT code (2 atoms): 4 s on 8 vCPUs (AMD EPYC).", "starting structures, relaxed by the learned potential PET-MAD-S 1.6 (70 atoms): 54 s on 4 vCPUs (AMD EPYC).", "r²SCAN+rVV10 relaxations in our DFT code, with searches for lower electronic states, 7 runs (70 to 71 atoms): 152 to 269 s each on 16 vCPUs (AMD EPYC).", "a search for resting places and paths, by the learned potential PET-MAD-S 1.6 (71 atoms): 423 s on 8 vCPUs (AMD EPYC).", "r²SCAN+rVV10 climbing elastic band in our DFT code, with a search for lower electronic states at its top (71 atoms): 460 s on 16 vCPUs (AMD EPYC).", "single points in our DFT code, with searches for lower electronic states, by r²SCAN+rVV10, rev-vdW-DF2, RPBE, 4 runs (1 to 71 atoms): 50 to 543 s each on 16 vCPUs (AMD EPYC).", "HSE06+rVV10 single point in our DFT code, started from r²SCAN+rVV10's, with searches for lower electronic states, 4 runs (1 to 71 atoms): 18 to 43 s each on one H200.", "single points in our DFT code, with searches for lower electronic states, by r²SCAN+rVV10 (70 atoms): 272 s on 16 vCPUs (AMD EPYC).", "r²SCAN+rVV10 relaxation of the solid metal in our DFT code (1 atoms): 17 s on 8 vCPUs (AMD EPYC)."]}